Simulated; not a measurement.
{"formula": "VCoB3", "space_group": "Cmcm", "property": "vacancy", "of": {"defect": "B vacancy", "site": ["B", "4c", 0, 0.4749, 0.25], "charge": 0}, "method": {"name": "r²SCAN supercell, relaxed in a fixed cell", "program": "dft", "known_error": "In 25 pure metals the vacancy's energy was 0.3 eV from the measured one on average and up to 1.1 eV off; no alloy or metallic compound was checked, and of magnetic compounds only two oxides, whose O vacancies were 0.3 and 0.9 eV too high."}, "notes": ["It is in a supercell of 100 atoms that repeats every 9.4 Å.", "In the compound the chemical potential of B is at most its element's, and wherever it is lower, the vacancy costs less by as much.", "An element's sites are numbered in the order in which the structure lists them."], "values": {"formation_energy_with_its_atom_put_in_its_element_eV": 1.35, "the_same_with_no_atom_moved_eV": 1.45, "element_as": "α-rhombohedral B (space group R-3m)", "change_of_net_moment_muB": 0.0}, "structure": {"cell": {"a": 2.989, "b": 17.376, "c": 2.965}, "sites": [["V", "4c", 0, 0.0747, 0.25], ["Co", "4c", 0, 0.7959, 0.25], ["B", "4c", 0, 0.3751, 0.25], ["B", "4c", 0, 0.4749, 0.25], ["B", "4c", 0, 0.6797, 0.25]], "relaxed_in": "r²SCAN", "starting_structure": "a calculated one from the Materials Project"}, "ground_state": {"method": "r²SCAN", "program": "dft", "energy_above_hull_meV_per_atom": 0, "magnetic_order": "none"}, "notes_on_the_results": {"notes": ["Of the sites that DFT relaxed, the cheapest is B2.", "Relaxing moves the nearest atoms: 3 B by 0.06 Å inwards.", "A learned potential (PET-OMat) gave DFT its first guesses, and found no other low minimum by pushing the atoms around this vacancy. Also relaxed: B1, 0.01 eV higher (its largest move is B's 0.09 Å); B3, 0.05 eV higher (its largest move is B's 0.08 Å)."]}, "run_times": {"this_property": ["The learned potential PET-OMat, relaxations of a supercell with a vacancy (99 atoms, 3 defect positions): 55 s on 16 vCPUs (AMD EPYC).", "r²SCAN relaxation in a fixed cell, 4 runs (3×3×3 k-mesh, 4 steps): from 51 s (99 atoms) to 98 s (100 atoms) on 16 vCPUs (AMD EPYC), summing to 5.1 min.", "r²SCAN single point, 13 runs: from 19 s (10 atoms, 1,800 k-points) to 5.2 min (99 atoms, 180 k-points) on 16 vCPUs (AMD EPYC), summing to 35 min.", "r²SCAN single point (10 atoms, 270 k-points): 12 s on 4 vCPUs (AMD EPYC).", "Together these used 11 vCPU-hours.", "Its runs, timed or not, include those on the perfect crystal, but not any shared ones behind its element's energy."]}}